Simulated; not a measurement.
{"formula": "LiGaSeS", "space_group": "Cc", "property": "elastic stiffness", "method": {"name": "r²SCAN, from the stresses under strains of about 1% with the atoms relaxed, at 0 K", "program": "dft", "known_error": "In our tests of r²SCAN on semiconductors and insulators without moments, the bulk modulus was typically 6% from the measured one (167 crystals), and the shear modulus 4%, mostly too high (57)."}, "notes": ["The constants are the independent ones, in Voigt's notation, with x along a and y in the plane of a and b.", "The first three moduli are a polycrystal's, as Hill's means of Reuss's and Voigt's bounds, and they give the sound speeds and the Debye temperature. The hydrostatic bulk modulus is a single crystal's, in the limit of zero pressure. The minimum conductivity is Cahill's estimate of what vibrations alone would carry in the same solid fully disordered, at high temperature, and isn't the crystal's.", "An elastically stable crystal can still have unstable vibrations.", "The remaining notes are on the crystal's structure and ground state.", "The gap in r²SCAN is typically 20 to 30% too narrow, by our tests."], "structure": {"cell": {"a": 8.097, "b": 8.101, "c": 6.591, "beta": 126.92}, "sites": [["Li", "4a", 0, 0.1366, 0], ["Ga", "4a", 0.0169, 0.3803, 0.5002], ["Se", "4a", 0.1463, 0.1323, 0.7499], ["S", "4a", 0.1263, 0.3884, 0.2504]], "relaxed_in": "r²SCAN", "starting_structure": "a calculated one, made by putting other elements into a structure from the Materials Project or the Crystallography Open Database and relaxing it with the learned potential PET-OMat"}, "values": {"bulk_modulus_GPa": 43.9, "shear_modulus_GPa": 21.8, "young_modulus_GPa": 56.1, "poisson_ratio": 0.29, "elastically_stable": true, "elastic_constants_GPa": {"C11": 69.1, "C12": 21.2, "C13": 38.4, "C22": 69.0, "C23": 38.6, "C33": 62.3, "C44": 34.2, "C55": 33.9, "C66": 18.1, "C15": -0.5, "C25": -0.7, "C35": -1.4, "C46": -1.2}, "density_g_per_cm3": 3.61, "hydrostatic_bulk_modulus_GPa": 43.6, "bulk_modulus_bounds_GPa": [43.6, 44.1], "shear_modulus_bounds_GPa": [19.6, 24.1], "universal_anisotropy_index": 1.2, "bulk_over_shear_modulus": 2.01, "young_moduli_along_x_y_z_GPa": [45.3, 44.9, 29.4], "linear_compressibilities_along_x_y_z_per_TPa": [8.95, 8.95, 5.0], "longitudinal_sound_speed_km_per_s": 4.5, "transverse_sound_speed_km_per_s": 2.46, "mean_sound_speed_km_per_s": 2.74, "debye_temperature_K": 293, "minimum_lattice_thermal_conductivity_W_per_m_K": 0.68}, "ground_state": {"method": "r²SCAN", "program": "dft", "energy_above_hull_meV_per_atom": 3, "magnetic_order": "none"}, "run_times": {"this_property": ["r²SCAN relaxation in a fixed cell for the elastic constants, 9 runs (8 atoms, 5×5×5 k-mesh): from 7 s (1 step) to 60 s (5 steps) on 16 vCPUs, summing to 2.5 min."]}}